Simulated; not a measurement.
{"formula": "AgSnTeS4", "space_group": "Imma", "property": "lattice thermal conductivity", "of": {"temperature_K": 300}, "method": {"name": "harmonic phonons by finite displacements in r²SCAN", "program": "Our DFT code for the forces and phonopy 4.13 for the interpolation, with our own scripts for the force constants and sums", "known_error": "In our tests of r²SCAN, 11 of 136 crystals with a measured structure had an imaginary mode, and in 7 crystals whose lowest mode was at 20i to 73i cm⁻¹, VASP's lay within 9 cm⁻¹ of it."}, "notes": ["The electrons are smeared by 0.15 eV, which weakens any anomaly that comes from the Fermi surface.", "In a metal an imaginary mode can depend on the functional: in our test on a compound without moments, one of about 70i cm⁻¹ in r²SCAN was a real 75 in PBEsol.", "The k-points can move a metal's low modes far: in our tests a denser mesh raised one by half in one metal, and made a large imaginary one real in another.", "Wavevectors q are in the reciprocal axes of the conventional cell.", "The values leave out spin–orbit coupling."], "caution": "Some of these results are doubtful; see the notes after them.", "structure": {"cell": {"a": 7.682, "b": 8.266, "c": 10.599}, "sites": [["Ag", "4e", 0, 0.25, 0.6415], ["Sn", "4c", 0.25, 0.25, 0.25], ["Te", "4a", 0, 0, 0], ["S", "8h", 0, 0.0252, 0.2516], ["S", "8i", 0.232, 0.25, -0.0017]], "relaxed_in": "r²SCAN", "starting_structure": "a calculated one from the Alexandria database"}, "values": {"conductivity_W_per_m_K": null}, "ground_state": {"method": "r²SCAN", "program": "our DFT code", "energy_above_hull_meV_per_atom": 122, "magnetic_order": "none"}, "notes_on_the_results": {"notes": ["No conductivity was calculated, since the Boltzmann equation needs every phonon to be real.", "The imaginary modes weren't calculated again with more k-points, although too few can make one where the bands are steep.", "There are imaginary modes at 4 of the 5 wavevectors that were calculated. The lowest calculated mode is 158i cm⁻¹ at the zone-boundary point q = (0, 0, 1). It has 99% of its kinetic energy on S. S moves furthest. So the crystal, as calculated, would distort at 0 K, unless zero-point motion prevents it. Heat can make such a structure stable, which harmonic phonons can't show."]}, "run_times": {"this_property": ["Our DFT code, r²SCAN single point (14 atoms, 128 k-points): 45 s on 4 vCPUs (Intel Xeon).", "Our DFT code, r²SCAN single point, 64 runs: from 11 s (14 atoms, 128 k-points) to 77 s (28 atoms, 64 k-points) on 16 vCPUs, summing to 36 min.", "phonopy, phonon spectrum and thermal properties from given force constants (14 atoms): 2 s on 4 vCPUs (Intel Xeon).", "phonopy, phonon density of states from given force constants (14 atoms): 1 s on 4 vCPUs (Intel Xeon).", "Together these used 9.7 vCPU-hours."]}}